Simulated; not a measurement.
{"film": "amorphous InGaZnO₄ of low density (4.75 g/cm³)", "defect": "one H in an oxygen vacancy", "series": "Single H atoms in oxygen vacancies in amorphous InGaZnO₄ of low density (4.75 g/cm³), from site to site", "method": "Plane-wave PAW DFT in our DFT code, at the one k-point (¼, ¼, ¼) and at the film's own fixed lattice. r²SCAN found the structures, with the middle of a smooth cutoff at 330 eV in the searches and then at 540 eV. HSE06, DD-PBE0 and HISS are single points at those structures, at 510 eV. DD-PBE0 has 1/ε∞ = 0.337 of exact exchange, by the film's calculated ε∞, and HISS is a double range-separated hybrid. An even number of electrons was relaxed without spin, and then tested for a lower magnetic state in r²SCAN, but in the hybrids only at saddles with a narrow gap. \"HSE06, relaxed\" is no single point, but has each structure converged again in HSE06. At each charge DFT relaxed starting structures about the site, and for a full shell that stayed there a learned potential proposed more. The lowest form at the site was taken, which needn't be the lowest in the cell. Where hops were searched, it then settled, step by step, into any lower minimum that it reaches with its electrons kept, either over less than 0.2 eV or, if that minimum is no hop away, by a way no higher than its lowest hop. Values are for the settled form unless they say otherwise. Only forms with the H on metal were searched, and a hydroxyl beside trapped electrons may lie lower. Further electrons count as the defect's if a metal within 4.2 Å of the H has a good share of them, so their trap may be a new bond beside it. Some starts at −1 moved metals or an O by 1 to 3 Å to make room for one, and how fast such a form arises is unknown. The learned potential followed up only the first round of those starts, and only where that gave a new or lower form. A formation energy has the Fermi level at the conduction edge, counts O from ½O₂ and H from ½H₂ at rest, and has Kumagai and Oba's correction for a charge's images. A level (q/q′) is the Fermi level at which those charges tie. Levels are counted from the same method's conduction edge in the perfect cell, with its atoms at rest, so a negative one is in the gap and a positive one in the band. That edge is at Γ, from a 2×2×2 mesh. Electrons that spread over more than a quarter of the atoms are the band's, and give no value. Atoms' shares and charges, lengths and harmonic wavenumbers are r²SCAN's. A free energy adds the ideal gas and three modes for each atom that comes or goes, and no other change in the film's vibrations or edges. To see whether the glass itself had relaxed, each full shell's form was undone, with any missing O put back in the best of up to 25 holes. A form one hop away wasn't, and may include such a gain. It's the end of one of the lowest few hops, and others may end lower. In, Ga and Zn count as bonded to O within 2.65, 2.35 and 2.5 Å, and to H within 2.45, 2.2 and 2.25. A bond to O is broken or made if it passes that by 0.15 Å on both sides. Coordinates are in Å from the O, the vacant site, the H or the middle of two H.", "film's_making": "The film is modelled by 8 cubic, periodic and stoichiometric cells of 168 atoms, with no surface and no hydrogen of their own. A learned potential cooled each from a melt, at 10 K/ps from 1,900 to 700 K, in a swollen box that it then released, which left it less dense, with wider voids. r²SCAN relaxed the cells to zero pressure, though a cube keeps a shear stress of about 1 GPa, and aged them: it put a vacancy (neutral, and +2) or a proton at each O, or a hydride beside each metal atom, relaxed, undid that and relaxed again, and kept any form that was over 0.04 eV lower with no O–O or metal–metal bond. A wider search can still find lower ones. A sputtered or ALD film isn't made so, and its structure may differ.", "known_errors": "At 34 sites r²SCAN's search was repeated with twice the effort and another seed. Of their 60 forms, 49 kept their energy within 0.05 eV. Seven came out lower, by up to 0.4 eV (about 30% of r²SCAN's gap), and four higher, by up to 0.75. Forms in five compositions were relaxed again in cells eight times as large, in r²SCAN at the lower cutoff and with no new search. Some bare vacancies then gave their electrons to the band, and fell by 0.4 to 1.5 eV (30% of r²SCAN's gap or more), so the small cell can hold forms that a film wouldn't. They were all three neutral ones whose filled level lay within 0.3 eV of the conduction edge, three of 13 from there to 0.7, and seven of nine at +1 within 0.6, but none of 13 deeper forms. With electrons kept at the defect, 39 levels moved by 0.05 eV (root mean square; 4% of that gap), and 81 formation energies by 0.06, but 20 others, in which more than five atoms move over 0.5 Å, by 0.18 (15%). At the same structures, 16 r²SCAN levels differed in VASP by 0.04 eV, and 40 formation energies by 0.07 (root mean squares; 3 and 5% of the gap). From each method's conduction edge, 29 levels lay on average 0.57 eV higher in r²SCAN than in the RPA with G₀W₀'s edge, and 0.40 higher in HSE06 (19 and 14% of G₀W₀'s gap). DD-PBE0's and HISS's differed from the RPA's by 2 and 5% of it (root mean squares), though their gaps are 17% wider. Those tests were made before starts that rearrange the film were added at −1. With about twice the starts, that form's energy then stayed within 0.05 eV at 11 of 16 sites, fell at two, by up to 0.7 eV (about half of r²SCAN's gap), and rose at three, by up to 0.5. In cells eight times as large, 20 forms with two electrons trapped beside one H were relaxed again too. Five of the nine whose filled level lay over r²SCAN's conduction edge or within 0.3 eV of it gave them to the band, but none of 11 deeper ones. With their electrons kept, their levels moved by 0.05 eV (root mean square; 3% of r²SCAN's gap). ", "lab_check": "We found no measured thermodynamic level or formation energy of this defect in an amorphous film, so those and their trends with composition are unchecked. In crystalline ZnO, r²SCAN makes H on an O site a shallow donor, as is observed. Five of hydrogen's harmonic wavenumbers in crystalline ZnO and In₂O₃ were 5.3% from measured ones in r²SCAN (root mean square, with the stretches' anharmonicity taken out), which just misses our bar of 5%. This defect's two were 8% low and 5% high. HSE06's gap of amorphous InGaZnO₄ is 21% under measured ones, and DD-PBE0's and HISS's are 8 to 9% over.", "cell": {"atoms": "In24 Ga24 Zn24 O96", "side_Å": 13.98, "film's_density_g/cm³": 4.75}, "site": "cell 8, site 152 (In2Zn), an O that was chosen at random, apart from its cell's others", "that_O_in_the_perfect_film": {"its_metals_(and_how_many_O_each_has)": "Zn at 1.87 Å (3 O), In at 2.08 Å (4 O), In at 2.24 Å (6 O)", "Bader_charge_e": -1.26, "electron's_potential_energy_over_the_mean_at_O_eV": 0.08, "atoms_within_3.5_Å_xyz": "O 0.00 0.00 0.00; Zn -0.40 -0.13 1.82; In 2.02 0.05 -0.50; In -1.51 1.63 -0.30; O -2.24 0.65 1.68; O 1.52 0.09 -2.53; O 2.48 1.62 0.75; Ga -0.25 0.02 -3.07; O -0.18 3.16 0.33; O -1.25 1.52 -2.51; O -3.22 0.29 -0.77"}, "cell's_gap_eV": {"r²SCAN": 1.48, "HSE06": 2.58, "DD-PBE0": 4.12, "HISS": 3.45, "HSE06, relaxed": 2.63}, "calculated_static_permittivity_in_the_correction": 8.0, "charges": [{"charge": "+1", "starting_structures": "24", "hydrogen_is": "H on metal", "hydrogen": [{"nearest_O_Å": 2.65, "its_metals": "Zn at 1.73 Å (3 O), In at 1.87 Å (3 O)", "Bader_charge_e": -0.39}], "has_settled_at_another_O_site": {"its_metals_(and_how_many_O_each_has)": "Ga at 1.85 Å (4 O), In at 2.09 Å (4 O), In at 2.17 Å (6 O)", "Bader_charge_e": -1.27, "electron's_potential_energy_over_the_mean_at_O_eV": -0.55}, "from_the_chosen_site_Å": 2.14, "film's_change": {"furthest_move": "O by 2.36 Å", "move_over_0.5_Å": "2 O, 1 In, 2 Zn and 1 Ga", "bonds_broken": "1 In–O and 1 Zn–O", "bonds_made": "1 In–O and 1 Zn–O"}, "atoms_within_3.5_Å_xyz": "H 0.00 0.00 0.00; Zn -1.46 0.64 0.67; In 1.06 1.14 -1.02; O -0.71 1.50 -2.07; O -0.53 1.44 2.21; O -0.88 -1.86 2.02; Ga 0.90 -2.27 2.17; O 2.98 0.42 -1.27; O 2.46 -1.78 1.30; O -2.84 1.94 0.16; Zn -1.35 -0.17 3.17; O 1.68 3.02 -0.52", "H's_wavenumbers_cm⁻¹": [1362, 1019, 602], "formation_energy_eV": {"r²SCAN": 3.06, "HSE06": 3.05, "DD-PBE0": 3.65, "HISS": 3.52, "HSE06, relaxed": 3.08}, "of_which_the_images'_correction_in_r²SCAN_eV": 0.16, "a_lower_form_one_hop_away": {"hop": "from H on metal to a hydroxyl", "barrier_in_r²SCAN_eV": 0.81, "formation_energy_eV": {"r²SCAN": 2.77, "HSE06": 2.72, "DD-PBE0": 3.39, "HISS": 3.33, "HSE06, relaxed": 2.75}}, "formation_energy_at_the_chosen_site,_before_it_settles_eV": {"r²SCAN": 3.25, "HSE06": 3.28, "DD-PBE0": 3.97, "HISS": 3.88, "HSE06, relaxed": 3.31}, "to_add_for_a_free_energy_eV": {"note": "Those two gases can't be in equilibrium together. In H₂, water sets a far lower potential for O, which wasn't calculated."}}, {"charge": "0", "starting_structures": "11, of which 4 gave electrons to the conduction band and 1 trapped their charge elsewhere in the film", "hydrogen_is": "H on metal", "hydrogen": [{"nearest_O_Å": 2.689, "its_metals": "Zn at 1.68 Å (3 O), In at 2.13 Å (5 O)", "Bader_charge_e": -0.46}], "trapped_electrons": {"of_the_highest_filled_level": "In with 3 O has 40% (and gains 0.55 e)"}, "from_the_chosen_site_Å": 0.57, "film's_change": {"furthest_move": "Zn by 0.51 Å", "move_over_0.5_Å": "1 Zn", "bonds_made": "1 Zn–O"}, "trapped_electrons'_Kohn–Sham_level_eV": {"r²SCAN": -0.2, "HSE06": -0.69, "DD-PBE0": -1.96, "HISS": -1.12, "HSE06, relaxed": -0.67}, "formation_energy_eV": {"r²SCAN": 3.91, "HSE06": 3.86, "DD-PBE0": 3.96, "HISS": 4.21, "HSE06, relaxed": 3.85}}, {"charge": "−1", "starting_structures": "68, of which 28 gave electrons to the conduction band, 10 trapped their charge elsewhere in the film and 2 went to another place or bonding", "hydrogen_is": "H on metal", "hydrogen": [{"nearest_O_Å": 2.844, "its_metals": "Zn at 1.69 Å (2 O), In at 1.84 Å (5 O)", "Bader_charge_e": -0.43}], "trapped_electrons": {"of_the_highest_filled_level": "In with 2 O has 34% (and gains 0.99 e), Zn with 2 O has 9% (and gains 0.22 e)", "closest_of_those_metals": "In–Zn at 2.66 Å, against 3.35 in the perfect film"}, "from_the_chosen_site_Å": 0.76, "film's_change": {"furthest_move": "Zn by 1.36 Å", "move_over_0.5_Å": "1 Zn, 1 In and 1 O", "bonds_broken": "1 In–O and 1 Zn–O", "bonds_made": "1 In–O and 1 Zn–O"}, "atoms_within_3.5_Å_xyz": "H 0.00 0.00 0.00; Zn 1.30 -0.22 1.06; In -1.15 1.27 -0.67; O 0.23 2.83 -0.19; O -2.45 0.79 1.34; O 2.70 1.02 0.45; O -2.71 -0.23 -1.17; In 2.40 -1.40 -1.05; O 0.85 -0.32 2.88; O -0.80 1.04 -2.94; Ga -3.18 -0.71 0.51", "H's_wavenumbers_cm⁻¹": [1633, 791, 538], "trapped_electrons'_Kohn–Sham_level_eV": {"r²SCAN": -0.54, "HSE06": -1.15, "DD-PBE0": -2.43, "HISS": -1.6, "HSE06, relaxed": -1.22}, "formation_energy_eV": {"r²SCAN": 4.09, "HSE06": 3.77, "DD-PBE0": 3.32, "HISS": 3.88, "HSE06, relaxed": 3.73}, "of_which_the_images'_correction_in_r²SCAN_eV": 0.13, "to_add_for_a_free_energy_eV": {"note": "Those two gases can't be in equilibrium together. In H₂, water sets a far lower potential for O, which wasn't calculated."}}], "level_(+1/−1)_from_the_conduction_edge_eV": {"r²SCAN": 0.51, "HSE06": 0.36, "DD-PBE0": -0.16, "HISS": 0.18, "HSE06, relaxed": 0.32}, "that_level_with_the_lower_forms_one_hop_away_eV": {"r²SCAN": 0.66, "HSE06": 0.52, "DD-PBE0": -0.03, "HISS": 0.27, "HSE06, relaxed": 0.49}, "stable_charge_at_the_conduction_edge,_before_any_hop": {"r²SCAN": "+1", "HSE06": "+1", "DD-PBE0": "−1", "HISS": "+1", "HSE06, relaxed": "+1"}, "those_methods_agree_on_it": false, "formation_energy_of_this_site's_vacancy_with_no_H,_before_any_settling_elsewhere,_by_charge_eV": {"+2": {"r²SCAN": 4.3, "HSE06": 4.6, "DD-PBE0": 5.95, "HISS": 5.57}, "0": {"r²SCAN": 3.04, "HSE06": 2.79, "DD-PBE0": 2.89, "HISS": 3.1, "HSE06, relaxed": 2.78}}, "energy_of_filling_it_from_H₂,_for_each_H,_with_electrons_at_the_conduction_edge_eV": {"from charge 0 to +1": {"r²SCAN": 0.2, "HSE06": 0.49, "DD-PBE0": 1.08, "HISS": 0.78, "HSE06, relaxed": 0.53}, "from charge +2 to +1": {"r²SCAN": -1.05, "HSE06": -1.32, "DD-PBE0": -1.99, "HISS": -1.69}}, "notes": ["At charge +1, it settled outside the places or the bonding that were searched, and the values are for where it went.", "At charge 0, in r²SCAN, the highest filled level lies over the conduction edge or within 0.6 eV of it, so in a larger cell the band may take its electrons.", "At charge −1, a start whose charge was trapped further off, and so doesn't count as this defect's, lay 0.3 eV lower in the search.", "At charge −1, a start in which the vacancy or its H went to another place or bonding lay 0.2 eV lower in the search.", "A run of this site's repeat in the RPA or G₀W₀ failed, so what rests on it isn't given."], "note_on_the_runs": "A run of rough relaxations has up to four, with the time of all and the steps of the longest.", "run_times": ["rough r²SCAN relaxations of a search, in our DFT code, 20 runs (168 atoms): 59 to 798 s each on 8 vCPUs (AMD EPYC).", "relaxations with a learned potential, and not DFT, 2 runs (168 atoms): 7 s each on one shared H100.", "rough r²SCAN relaxations of a search, in our DFT code, 27 runs (168 atoms): 218 to 3,384 s each on 4 vCPUs (AMD EPYC, Intel Xeon).", "r²SCAN relaxation and single point, in our DFT code, 5 runs (168 atoms): 263 to 624 s each on 8 vCPUs (AMD EPYC, Intel Xeon).", "single points in HSE06, DD-PBE0, HISS, with the search for lower states, in our DFT code, 3 runs (168 atoms): 44 to 52 s each on one H200.", "HSE06 relaxation and single point, in our DFT code, 3 runs (168 atoms): 23 to 33 s each on one H200.", "r²SCAN force constants by finite differences, in our DFT code, 3 runs (168 atoms): 242 to 418 s each on 8 vCPUs (AMD EPYC, Intel Xeon).", "single points in HSE06, DD-PBE0, HISS, with the search for lower states, in our DFT code, 2 runs (168 atoms): 46 to 123 s each on one H100.", "HSE06 relaxation and single point, in our DFT code, 2 runs (168 atoms): 31 to 57 s each on one H100.", "the molecule O₂ in each method, in our DFT code (2 atoms): 75 s on one H200.", "the molecule H₂ in each method, in our DFT code (2 atoms): 55 s on one H200.", "single point with r²SCAN, then GW, in our DFT code (168 atoms): 48 s on one H200.", "single point with r²SCAN, then the RPA, in our DFT code (168 atoms): 146 s on one H200.", "single points in r²SCAN, HSE06, DD-PBE0, HISS, with the search for lower states, in our DFT code (168 atoms): 151 s on one H200.", "single points in HSE06, with the search for lower states, in our DFT code (168 atoms): 49 s on one H200."]}